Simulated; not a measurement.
{"formula": "Ca2YMg2", "space_group": "Cmmm", "property": "a calculation that gave no result", "of": {"calculation": "magnetocrystalline anisotropy", "settings": {"functional": "r2SCAN", "self-consistent": false}}, "method": {"name": "magnetocrystalline anisotropy, for the crystal as relaxed in r²SCAN", "program": "dft"}, "notes": ["The remaining notes are on the crystal's structure and ground state.", "r²SCAN can give a metal moments that are too large, or that the real one lacks, and can choose the wrong order."], "caution": "The crystal's structure or ground state is in some doubt; see the notes after the results.", "structure": {"cell": {"a": 3.949, "b": 22.303, "c": 3.726}, "sites": [["Ca", "4i", 0, 0.1762, 0], ["Y", "2a", 0, 0, 0], ["Mg", "4j", 0, 0.4168, 0.5]], "relaxed_in": "r²SCAN", "starting_structure": "a calculated one from the Alexandria database"}, "ground_state": {"method": "r²SCAN", "program": "dft", "energy_above_hull_meV_per_atom": 66, "magnetic_order": "ferromagnetic", "kind_of_order_is_decided_in_this_method": false}, "notes_on_the_results": {"notes": ["The anisotropy is not settled, since the spins' response to spin–orbit coupling could not be solved.", "The remaining notes are on the crystal's structure and ground state.", "The magnetic order is undecided, since the lowest states are too close to rank with confidence."]}, "run_times": {"this_calculation": ["r²SCAN single point with force-theorem magnetic anisotropy, stopped by an error (5 atoms, 240 k-points, spin-polarised): 25 s on 16 vCPUs (Intel Xeon)."]}}